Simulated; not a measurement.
{"formula": "Ca2PdAl", "space_group": "R3m", "property": "plasma frequency and Fermi velocity", "method": {"name": "r²SCAN+rVV10", "program": "The DFT code and BoltzTraP2 26.3.1", "known_error": "In our tests on 28 metals, its plasma frequencies missed the measured ones by 13% in the median and were mostly too high, most of all in the magnets Fe and FeSn, at 1.7 and 2.6 times the measured."}, "notes": ["BoltzTraP2 interpolated the bands from 208 irreducible k-points. The sums over the Fermi surface are at 300 K, without spin–orbit coupling. The plasma frequency is Drude's, unscreened. All electrons are taken to have one mean free path λ, which isn't calculated. Correlations that make electrons heavier are left out.", "These are the figures of the magnetic order that is given, and can change much with that order."], "values": {"plasma_frequency_eV": 4.42, "rms_fermi_velocity_1e5_m_per_s": 6.1, "resistivity_times_mean_free_path_1e-16_ohm_m2": 16.7, "lowest_plasma_frequency_eV": 4.12, "highest_plasma_frequency_eV": 4.57, "resistivity_times_mean_free_path_along_best_axis_1e-16_ohm_m2": 16.2, "resistivity_times_mean_free_path_along_worst_axis_1e-16_ohm_m2": 18.0, "spin_polarisation_of_current_percent": 3}, "structure": {"cell": {"a": 4.288, "c": 21.973}, "sites": [["Ca", "3a", 0, 0, 0], ["Ca", "3a", 0, 0, 0.1803], ["Pd", "3a", 0, 0, 0.4218], ["Al", "3a", 0, 0, 0.7574]], "relaxed_in": "r²SCAN+rVV10", "starting_structure": "a calculated one from the Alexandria database"}, "ground_state": {"method": "r²SCAN+rVV10", "program": "dft", "energy_above_hull_meV_per_atom": null, "magnetic_order": "ferrimagnetic", "kind_of_order_is_decided_in_this_method": false}, "notes_on_the_results": {"notes": ["The plasma frequency is 4.57 eV in the ab plane and 4.12 along c, with a root mean square of 4.42.", "The resistivity times λ is 16.2 × 10⁻¹⁶ Ω m² in the ab plane and 18.0 along c, with a harmonic mean of 16.7.", "The mean plasma frequency is 3.07 eV for the spin of the positive moments and 3.18 eV for the spin of the negative moments, which add in squares. In these sums the two spins have 0.28 and 0.31 states per eV and atom, with root-mean-square velocities of 6.16 and 6.05 × 10⁵ m/s. With one relaxation time, the current's spin polarisation is 3%, in favour of the spin of the negative moments.", "The remaining notes are on the crystal's structure and ground state.", "The magnetic order is undecided, since the lowest states are too close to rank with confidence. The spin density's absolute value adds up to 0.42 μB per formula unit, and the moments within atomic spheres, without their signs, to 0.06. Before it's relaxed, this state lies 1.6 meV per atom below the one without spin, and 1.5 on a finer k-mesh. DFT often gives a metal weak moments that the real one lacks, so this one's may not be real.", "The lowest antiferromagnetic state lies 0.6 meV per atom above this one, with the full k-points and before either is relaxed.", "The energy above the hull has no value, since the competing phases weren't searched for spins that no one atom holds, which could lower them too. The crystal's state without spin lies at least 90 meV per atom above the hull, by our list of measured and predicted phases in the same method, and perhaps much more."]}, "run_times": {"this_property": ["r²SCAN+rVV10 single point with band energies, 3 runs (4 atoms, 2,048 k-points, spin-polarised): from 2.6 min (bands at 208 k-points) to 3.8 min (bands at 88 k-points) on 4 vCPUs (Intel Xeon), summing to 9.0 min.", "BoltzTraP2, band interpolation and Boltzmann transport, 2 runs (4 atoms, 8 bands): 15 s (88 irreducible k-points) and 15 s (208 irreducible k-points) on 4 vCPUs (Intel Xeon).", "Together these used 38 vCPU-minutes."]}}